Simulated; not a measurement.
{"formula": "Nb6WAl", "space_group": "Amm2", "property": "orbital make-up of the electronic states", "method": {"name": "r²SCAN, with Löwdin's projections of the states", "program": "our DFT code", "known_error": "In our tests on 61 crystals, our DFT code and VASP agreed within 0.05 eV on a centre and 1 point on a share nine times in ten, but another choice of orbitals often changes a share by 10 to 60% of itself, and typically moves a centre by 0.1 eV, or by 0.3 for an early metal's d and 0.7 for a metal's p."}, "notes": ["Our DFT code projects the states on free atoms' orbitals, made orthogonal by Löwdin's method, and our own script averages over energy, so counts and shares are approximate.", "A shell's centre is the mean energy of the middle 80% of its filled states, over all its element's atoms, and its marks are the means around their 10% and 90% points. Its count includes its share of the bonds, so a formally empty shell has one too.", "Energies are from the Fermi level, and states are counted down to −17 eV. A shell may have gaps between its marks, so its centre is a mean and needn't be a level. Weight in a distant band can pull a mark far out, and the centre too.", "Densities of states are of both spins, and are converged to about 5%, except beside narrow peaks and in dips. Those at the Fermi level are averaged over about 0.1 eV, so beside a steep edge they take in its tail.", "The rest of the states lies in shells that aren't named, such as most elements' outer s, or in no orbital, as between the atoms. Most metals' empty p shells aren't projected on, so their neighbours' counts and shares take in part of that weight.", "These states are calculated without spin–orbit coupling, which would split W 5d."], "values": {"filled_shells": {"Nb 4d": {"electrons_per_atom": 4.3, "centre_eV": -1.82, "lower_mark_eV": -3.7, "upper_mark_eV": -0.4}, "W 5d": {"electrons_per_atom": 4.9, "centre_eV": -1.98, "lower_mark_eV": -3.5, "upper_mark_eV": -0.6}, "Al 3p": {"electrons_per_atom": 2.3, "centre_eV": -2.56, "lower_mark_eV": -4.5, "upper_mark_eV": -0.6}}, "states_at_the_fermi_level_per_eV_per_atom": 0.75, "mean_states_per_eV_per_atom_in_ranges_from_the_fermi_level": {"−1.5 to 0 eV": 1.29, "−0.3 to 0 eV": 1.01, "0 to 0.3 eV": 0.65, "0 to 1.5 eV": 0.64}, "shares_at_the_fermi_level_percent": {"Nb 4d": 71, "W 5d": 9, "Al 3p": 4, "the rest": 15}, "states_at_the_fermi_level_per_eV_per_atom_of_its_element": {"Nb 4d": 0.71, "W 5d": 0.57, "Al 3p": 0.26}}, "structure": {"cell": {"a": 4.597, "b": 6.516, "c": 9.283}, "sites": [["Nb", "2a", 0, 0, 0], ["Nb", "2b", 0.5, 0, 0.2586], ["Nb", "4d", 0, 0.2411, 0.2581], ["Nb", "4e", 0.5, 0.2455, 0.5071], ["W", "2a", 0, 0, 0.5158], ["Al", "2b", 0.5, 0, 0.7592]], "relaxed_in": "r²SCAN", "starting_structure": "a calculated one from the Alexandria database"}, "ground_state": {"method": "r²SCAN", "program": "our DFT code", "energy_above_hull_meV_per_atom": 44, "magnetic_order": "none"}, "notes_on_the_results": {"notes": ["Within 1.5 eV of the Fermi level the density of states, per eV and atom and averaged over about 0.1 eV, is highest (1.60) at −1.35 eV. It stays above half of that from −2.43 to −0.03 eV, which reaches beyond those 1.5 eV. Within 1.5 eV of the Fermi level it is lowest (0.48) at +0.45 eV."]}, "run_times": {"this_property": ["Our DFT code, r²SCAN single point with density of states (8 atoms, 392 k-points, 2,366-point k-mesh for the density of states): 40 s on 16 vCPUs (Intel Xeon)."]}}